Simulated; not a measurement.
{"formula": "In6ReO12", "space_group": "R-3", "property": "altermagnetism and spin splitting", "method": {"name": "r²SCAN", "program": "dft", "known_error": "Its classing of a given order agreed with a second analysis for all 137 antiferromagnets in our tests, so it is as sure as the calculated order and structure."}, "notes": ["In the calculated order, spins are opposed in all of the Re–Re pairs at 6.25 Å and in none at 8.10 Å. The real crystal's pattern can be another.", "The values leave out spin–orbit coupling.", "The remaining notes are on the crystal's structure and ground state.", "The magnetic orders were compared without spin–orbit coupling, which is strong on Re, and can change which is lowest.", "r²SCAN can choose the wrong magnetic order, or give one to a crystal that really has none."], "caution": "The crystal's structure or ground state is in some doubt; see the notes after the results.", "structure": {"cell": {"a": 9.528, "c": 8.928}, "sites": [["In", "18f", 0.0329, 0.2482, 0.645], ["Re", "3a", 0, 0, 0], ["O", "18f", 0.0155, 0.177, 0.8838], ["O", "18f", 0.0198, 0.2185, 0.3943]], "relaxed_in": "r²SCAN", "starting_structure": "a calculated one from the Materials Project"}, "values": {"is_altermagnet": false, "largest_spin_moment_within_a_sphere_μB": 0.43}, "ground_state": {"method": "r²SCAN", "program": "dft", "energy_above_hull_meV_per_atom": 43, "magnetic_order": "antiferromagnetic"}, "notes_on_the_results": {"notes": ["It isn't an altermagnet, since a translation takes one spin's atoms to the other's, which makes the two spins' bands the same at every k-point. None of the orders that were searched is one.", "The remaining notes are on the crystal's structure and ground state.", "Without a U, the gap in r²SCAN of a compound with moments on an open d shell can be several times too narrow."]}}